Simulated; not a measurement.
{"formula": "Sc3As2", "space_group": "Pnma", "property": "relaxed structure and formation energy", "method": {"name": "r²SCAN", "program": "dft", "known_error": "On compounds other than oxides and halides in our tests, it missed measured formation enthalpies by 0.06 eV per atom and volumes by 1.6% on average. Its competing phases and elements may have used any of our builds. Put on one zero, their energies agreed within 0.13 meV per atom in nine of ten, but about one magnetic run in fifty ended in another state."}, "notes": ["A learned potential took the relaxation's first steps, and DFT finished it. No distortion of lower symmetry was looked for, except any that an order of spins or orbitals brings, so the crystal may be unstable against one.", "The hull is built from a list of measured and predicted phases of these elements, in the same method. Most of those were relaxed by a learned potential and then loosely by DFT, which in a few left the potential's cell as it was.", "In our tests the cohesive energies of 22 transition metals missed by 0.4 eV per atom on average, and a compound carries its elements' errors in proportion.", "The states at the Fermi level are averaged over about 0.1 eV.", "A label such as Sc1 counts that element's sites, in the structure's order.", "A real form can lie above another if it is made at high pressure or temperature. DFT can also misrank two forms, as r²SCAN puts rutile above anatase, and hcp Co above bcc."], "caution": "Some of these results are doubtful; see the notes after them.", "structure": {"cell": {"a": 10.419, "b": 3.827, "c": 10.317}, "sites": [["Sc", "4c", 0.0474, 0.25, 0.1333], ["Sc", "4c", 0.2243, 0.25, 0.7972], ["Sc", "4c", 0.3715, 0.25, 0.0635], ["As", "4c", 0.3134, 0.25, 0.4962], ["As", "4c", 0.4864, 0.25, 0.8219]], "relaxed_in": "r²SCAN", "before_relaxation": {"source": "a measured one from the Crystallography Open Database", "space_group": "Pnma", "cell": {"a": 10.375, "b": 3.806, "c": 10.375}, "sites": [["Sc", "4c", 0.0489, 0.25, 0.1304], ["Sc", "4c", 0.2224, 0.25, 0.7935], ["Sc", "4c", 0.3742, 0.25, 0.0646], ["As", "4c", 0.3167, 0.25, 0.4938], ["As", "4c", 0.4877, 0.25, 0.8224]]}}, "values": {"formation_energy_eV_per_atom": -1.315, "energy_above_hull_meV_per_atom": 9, "cohesive_energy_eV_per_atom": 4.88, "band_gap_eV": 0.0, "states_at_fermi_level_per_eV_per_atom": 0.64, "unenhanced_sommerfeld_coefficient_mJ_per_K2_per_mol_of_atoms": 1.51, "density_g_per_cm3": 4.6, "volume_Å3_per_atom": 20.57, "magnetic_order": "ferromagnetic", "kind_of_order_is_decided_in_this_method": false, "net_moment_μB_per_formula_unit": 0.83, "dimensions_of_bonding": 3, "is_polar": false, "nearest_neighbours_Å": {"Sc–As": 2.69}, "neighbours": {"Sc1": "5 As (2 at 2.75, 1 at 2.78 and 2 at 2.79 Å) and 8 Sc (1 at 3.45, 6 at 3.49 and 1 at 3.63 Å)", "Sc2": "5 As (4 at 2.74 to 2.83 and 1 at 3.24 Å) and 7 Sc (1 at 3.15, 2 at 3.24 and 4 at 3.49 Å)", "Sc3": "5 As (2 at 2.69, 1 at 2.77 and 2 at 2.80 Å) and 7 Sc at 3.15 to 3.63 Å", "As1": "8 Sc (7 at 2.78 to 2.83 and 1 at 3.24 Å)", "As2": "7 Sc at 2.69 to 2.77 Å"}, "lowest_mixture_of_other_formulas": [{"formula": "Sc5As3", "space_group": "Pnma", "share_of_atoms": 0.8, "formation_energy_eV_per_atom": -1.244, "structure_is_from": "the Materials Project"}, {"formula": "ScAs", "space_group": "Fm-3m", "share_of_atoms": 0.2, "formation_energy_eV_per_atom": -1.593, "structure_is_from": "the Materials Project"}], "energy_above_that_mixture_meV_per_atom": 0}, "measured": ["Measured at an unlisted temperature: a = 10.375 Å, b = 3.806 Å and c = 10.375 Å (Acta Chemica Scandinavica A 34, 463, 1980; COD 1528350). The relaxed volume is 0.4% larger. In the measured cell, the relaxed fractional coordinates put every atom within 0.05 Å of its measured place.", "Measured: volume 20.49 Å³/atom (diffraction)."], "notes_on_the_results": {"notes": ["Through its 5 As, Sc1 shares edges with 11 Sc, and corners with 11 Sc (Sc–As–Sc 126 to 155°). Through its 5 As, Sc2 shares a face with 1 Sc, edges with 7 Sc, and corners with 16 Sc (Sc–As–Sc 85 to 155°). Through its 5 As, Sc3 shares a face with 1 Sc, edges with 8 Sc, and corners with 13 Sc (Sc–As–Sc 123 to 151°).", "The formation energy is relative to hcp Sc (ferromagnetic in r²SCAN, unlike the real metal; the moments lower that metal by about 40 meV per Sc atom) and black As (not its usual form).", "The crystal lies 9 meV per atom above another structure of this formula, one from the Materials Project in space group Pnma too but with its atoms arranged differently. That structure has a formation energy of −1.324 eV per atom and 20.5 Å³ per atom, and is listed with 20 atoms in its primitive cell. On its own mesh of k-points, that structure's gap is zero in r²SCAN.", "The magnetic order is undecided, since the lowest states are too close to rank with confidence. DFT often gives a metal weak moments that the real one lacks, so this one's may not be real."]}, "run_times": {"relaxation_and_ground_state": ["r²SCAN single point, 5 runs (spin-polarised): from 4 s (20 atoms, 24 k-points) to 4 s (40 atoms, 72 k-points, light settings) on one H100 GPU, summing to 19 s.", "r²SCAN single point, 40 runs (light settings): from 18 s (20 atoms, 108 k-points) to 12 min (20 atoms, 108 k-points, spin-polarised) on 4 vCPUs, summing to 2.1 h.", "r²SCAN single point, 9 runs (spin-polarised): from 18 s (20 atoms, 108 k-points, light settings) to 2.6 min (20 atoms, 224 k-points) on 16 vCPUs, summing to 9.7 min.", "r²SCAN relaxation, 7 runs (spin-polarised): from 76 s (40 atoms, 54 k-points, 4 steps) to 6.0 min (40 atoms, 120 k-points, 2 steps) on 16 vCPUs, summing to 18 min.", "r²SCAN single point, 3 runs (20 atoms, 108 k-points, spin-polarised, light settings): 6.5 to 13 min each on 4 vCPUs (Intel Xeon), summing to 26 min.", "r²SCAN single point with band energies (20 atoms, 240 k-points, bands at 129 k-points, spin-polarised): 5 s on one H100 GPU.", "Together these used 18 vCPU-hours and 24 s of an H100."]}}